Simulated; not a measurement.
{"formula": "BaAg6In6", "space_group": "Immm", "property": "electric field gradients and quadrupole couplings", "method": {"name": "r²SCAN", "program": "dft", "known_error": "In our tests on 74 crystals, 83 quadrupole couplings of various elements lay typically 10% from the measured ones, and within 25% four times in five, though small ones can be far off."}, "notes": ["The gradients are for atoms at rest. Vzz is the tensor's principal value of largest size. A coupling is the size of eQVzz/h, for the isotope's tabulated quadrupole moment Q (Stone, IAEA, INDC(NDS)-0833, 2021). A site's number counts its element's sites in the structure's order.", "Spin–orbit coupling is left out, which can move the gradients at and beside In. In our tests it moved some heavy elements' by next to nothing, and Bi's in Bi₂Se₃ by over half."], "caution": "Some of these results are doubtful; see the notes after them.", "values": {"sites": {"Ba": {"Vzz_1e21_V_per_m2": -2.7, "asymmetry": 0.91, "isotope": "137Ba", "quadrupole_coupling_size_MHz": 15.4, "highest_NQR_line_MHz": 8.71}, "Ag1": {"Vzz_1e21_V_per_m2": -3.11, "asymmetry": 0.71}, "Ag2": {"Vzz_1e21_V_per_m2": -2.43, "asymmetry": 0.31}, "In1": {"Vzz_1e21_V_per_m2": -8.66, "asymmetry": 0.55, "Vzz_axis": "along b (towards a neighbouring In)", "isotope": "115In", "quadrupole_coupling_size_MHz": 162, "highest_NQR_line_MHz": 26.3}, "In2": {"Vzz_1e21_V_per_m2": 8.15, "asymmetry": 0.54, "Vzz_axis": "along a", "isotope": "115In", "quadrupole_coupling_size_MHz": 152, "highest_NQR_line_MHz": 24.8}, "In3": {"Vzz_1e21_V_per_m2": 8.34, "asymmetry": 0.82, "Vzz_axis": "along c", "isotope": "115In", "quadrupole_coupling_size_MHz": 156, "highest_NQR_line_MHz": 24.5}}}, "structure": {"cell": {"a": 5.756, "b": 9.925, "c": 10.02}, "sites": [["Ba", "2a", 0, 0, 0], ["Ag", "4h", 0, 0.2689, 0.5], ["Ag", "8k", 0.25, 0.25, 0.25], ["In", "4g", 0, 0.3491, 0], ["In", "4i", 0, 0, 0.3512], ["In", "4j", 0.5, 0, 0.2044]], "relaxed_in": "r²SCAN", "starting_structure": "a calculated one from the Alexandria database"}, "ground_state": {"method": "r²SCAN", "program": "dft", "energy_above_hull_meV_per_atom": 18, "magnetic_order": "none"}, "notes_on_the_results": {"notes": ["At In2, a coarser mesh of k-points changes the gradient by 9%.", "By Löwdin's projections, In1's p orbital along the axis of Vzz holds 0.79 electrons, and the two across it 0.71 each on average; In2's p orbital along the axis of Vzz holds 0.60 electrons, and the two across it 0.81 each on average; In3's p orbital along the axis of Vzz holds 0.66 electrons, and the two across it 0.82 each on average. These counts move charge from anions to cations, so they compare only between sites with like neighbours, and to about 0.03 electron. In our tests such counts followed large changes of a gradient, but not always those of about 10%.", "At Ba, Ag1 and Ag2, a coarser mesh of k-points may change the gradient by up to a quarter, or by 0.04 × 10²¹ V/m² where it is small.", "Where the asymmetry is near 1, Vzz's sign and axis say little."]}, "run_times": {"this_property": ["r²SCAN single point with electric field gradients, 2 runs (13 atoms): 11 s (320 k-points) and 27 s (768 k-points) on 16 vCPUs (AMD EPYC).", "r²SCAN single point (13 atoms, 320 k-points): 19 s on 16 vCPUs (AMD EPYC).", "Together these used 15 vCPU-minutes."]}}